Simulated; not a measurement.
{"formula": "Ca2PtSn", "space_group": "P2_1/m", "property": "electric field gradients and quadrupole couplings", "method": {"name": "r²SCAN", "program": "dft", "known_error": "These runs use's own PAW data, which differ from the ground state's."}, "notes": ["The gradients are for atoms at rest. Vzz is the tensor's principal value of largest size. A coupling is the size of eQVzz/h, for the isotope's tabulated quadrupole moment Q (Stone, IAEA, INDC(NDS)-0833, 2021). A site's number counts its element's sites in the structure's order.", "Spin–orbit coupling is left out, which can move the gradients at and beside Pt and Sn. In our tests it moved some heavy elements' by next to nothing, and Bi's in Bi₂Se₃ by over half.", "We haven't compared a gradient at Pt with measurement, so the known error doesn't cover it."], "caution": "Some of these results are doubtful; see the notes after them.", "values": {"sites": {"Ca1": {"Vzz_1e21_V_per_m2": 1.21, "asymmetry": 0.68, "isotope": "43Ca", "quadrupole_coupling_size_MHz": 1.19, "highest_NQR_line_MHz": 0.242}, "Ca2": {"Vzz_1e21_V_per_m2": 0.8, "asymmetry": 0.86, "isotope": "43Ca", "quadrupole_coupling_size_MHz": 0.791, "highest_NQR_line_MHz": 0.156}, "Pt": {"Vzz_1e21_V_per_m2": -41.8, "asymmetry": 0.17, "Vzz_axis": "along b"}, "Sn": {"Vzz_1e21_V_per_m2": 5.1, "asymmetry": 0.3}}}, "structure": {"cell": {"a": 5.637, "b": 4.75, "c": 8.399, "beta": 103.89}, "sites": [["Ca", "2e", 0.1994, 0.25, 0.4373], ["Ca", "2e", 0.7328, 0.25, 0.9192], ["Pt", "2e", 0.1746, 0.25, 0.7812], ["Sn", "2e", 0.6468, 0.25, 0.2729]], "relaxed_in": "r²SCAN", "starting_structure": "a guess, made by putting other elements into a known structure and scaling its cell"}, "ground_state": {"method": "r²SCAN", "program": "dft", "energy_above_hull_meV_per_atom": 112, "magnetic_order": "none"}, "notes_on_the_results": {"notes": ["By Löwdin's projections in the DFT code, Pt's d orbitals hold 9.22 electrons, and dxy + dx²−y² − (dxz + dyz)/2 − dz² is +0.13, with z along the axis of Vzz. These counts move charge from anions to cations, so they compare only between sites with like neighbours, and to about 0.03 electron. A positive imbalance makes Vzz more positive, but uneven p orbitals, which aren't counted, often outweigh it.", "The gradient at Pt is what is left of large parts that cancel.", "At Ca1, Ca2 and Sn, a coarser mesh of k-points may change the gradient by up to a quarter, or by 0.04 × 10²¹ V/m² where it is small.", "Where the asymmetry is near 1, Vzz's sign and axis say little.", "The remaining notes are on the crystal's structure and ground state.", "Started from a learned potential's guess instead, DFT relaxes the crystal into another form, with space group P2_1/m and 26.88 Å³ per atom, which is 6 meV per atom lower, and which the energy above the hull doesn't count."]}, "run_times": {"this_property": ["r²SCAN single point with electric field gradients (8 atoms, 1,872 k-points): 1.7 min on 16 vCPUs (Intel Xeon).", "r²SCAN single point with electric field gradients on a coarser k-mesh as a check (8 atoms, 864 k-points): 2.2 min on 4 vCPUs (Intel Xeon).", "r²SCAN single point (8 atoms, 420 k-points): 13 s on 16 vCPUs (AMD EPYC).", "Together these used 40 vCPU-minutes."]}}